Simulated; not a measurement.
{"formula": "CaYbPBr", "space_group": "R3m", "property": "electric field gradients and quadrupole couplings", "method": {"name": "r²SCAN+rVV10", "program": "dft", "known_error": "In our tests on 74 crystals, 83 quadrupole couplings of various elements lay typically 10% from the measured ones, and within 25% four times in five, though small ones can be far off."}, "notes": ["The gradients are for atoms at rest. Vzz is the tensor's principal value of largest size. A coupling is the size of eQVzz/h, for the isotope's tabulated quadrupole moment Q (Stone, IAEA, INDC(NDS)-0833, 2021).", "Spin–orbit coupling is left out, which can move the gradients at and beside Yb. In our tests it moved some heavy elements' by next to nothing, and Bi's in Bi₂Se₃ by over half.", "The remaining notes are on the crystal's structure and ground state.", "r²SCAN binds trivalent Yb too weakly, by about 0.6 eV for each Yb atom beyond its usual error, and divalent YbCl₂ by 0.4, in our tests against measurement."], "caution": "Some of these results are doubtful; see the notes after them.", "structure": {"cell": {"a": 4.147, "c": 20.626}, "sites": [["Ca", "3a", 0, 0, 0], ["Yb", "3a", 0, 0, 0.4728], ["P", "3a", 0, 0, 0.7385], ["Br", "3a", 0, 0, 0.2354]], "relaxed_in": "r²SCAN+rVV10", "starting_structure": "a calculated one from the Open Quantum Materials Database"}, "values": {"sites": {"Ca": {"Vzz_1e21_V_per_m2": 1.49, "asymmetry": 0.0, "isotope": "43Ca", "quadrupole_coupling_size_MHz": 1.47, "highest_NQR_line_MHz": 0.315}, "Yb": {"Vzz_1e21_V_per_m2": null}, "P": {"Vzz_1e21_V_per_m2": 1.57, "asymmetry": 0.0}, "Br": {"Vzz_1e21_V_per_m2": -2.02, "asymmetry": 0.0, "Vzz_axis": "along c", "isotope": "79Br", "quadrupole_coupling_size_MHz": 15.1, "highest_NQR_line_MHz": 7.53}}}, "ground_state": {"method": "r²SCAN+rVV10", "program": "dft", "energy_above_hull_meV_per_atom": 16, "magnetic_order": "none"}, "notes_on_the_results": {"notes": ["In 10²¹ V/m², Vzz comes out as +10.4 (asymmetry 0.00) at Yb. That isn't given as a value, since the f shell may be partly filled, and this calculation can't be relied on for which of its orbitals are filled.", "By Löwdin's projections, Br's p orbital along the axis of Vzz holds 1.78 electrons, and the two across it 1.79 each on average. These counts move charge from anions to cations, so they compare only between sites with like neighbours, and to about 0.03 electron. In our tests an imbalance of under 0.2 electron followed the gradient poorly.", "At Ca and P, a coarser mesh of k-points may change the gradient by up to a quarter, or by 0.04 × 10²¹ V/m² where it is small.", "The remaining notes are on the crystal's structure and ground state.", "r²SCAN puts ytterbium's filled 4f states too high, which often closes a gap. In that functional the crystal's electrons nearly fill whole bands, so the real one may well be a semiconductor."]}, "run_times": {"this_property": ["r²SCAN+rVV10 single point with electric field gradients, 2 runs (4 atoms): 29 s (4,000 k-points) and 43 s (10,976 k-points) on 16 vCPUs (Intel Xeon).", "r²SCAN+rVV10 single point (4 atoms, 2,048 k-points): 51 s on 4 vCPUs (Intel Xeon).", "Together these used 23 vCPU-minutes."]}}